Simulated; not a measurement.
{"formula": "PbCd2Cl6", "space_group": "P-31m", "property": "refractive index and optical absorption", "method": {"name": "r²SCAN with spin–orbit coupling, by independent particles, with the shift that would give HSE06's gap without the coupling, and without excitons, local fields or phonons", "program": "dft", "known_error": "In our tests it missed 15 measured gaps of compounds of Tl, Pb or Bi by 0.4 eV on average, mostly too low, and eight refractive indices were 4% too high."}, "notes": ["Each transition is smeared by 0.1 eV, which limits how well an onset is placed.", "In our tests on five halides of Tl or Pb, HSE06's gap with the coupling was 0.4 to 1.0 eV narrower than the measured one.", "The remaining notes are on the crystal's structure and ground state.", "Without spin–orbit coupling, the gap in r²SCAN+rVV10 of a halide of Tl or Pb is typically about 10% too narrow.", "With spin–orbit coupling a gap in r²SCAN+rVV10 is usually too narrow, so it needn't be nearer the real one than the gap without."], "values": {"refractive_index_at_long_wavelengths": 1.95, "electronic_permittivity": 3.8, "refractive_index_at_589_nm": 2.01, "refractive_index_at_589_nm_by_polarisation": {"across c": 2.02, "along c": 2.0}, "birefringence_at_long_wavelengths": 0.012, "birefringence_at_589_nm": 0.012, "abbe_number": 20, "onset_of_direct_absorption_at_1_per_μm_eV": 3.91, "onset_above_band_gap_eV": 0.02, "onset_of_direct_absorption_at_10_per_μm_eV": 4.18, "direct_absorption_at_589_nm_per_μm": 0, "efficiency_of_an_ideal_solar_cell_0.5_μm_thick_by_direct_absorption_percent": 0.1}, "structure": {"cell": {"a": 6.725, "c": 6.178}, "sites": [["Pb", "1a", 0, 0, 0], ["Cd", "2d", "1/3", "2/3", 0.5], ["Cl", "6k", 0.3577, 0, 0.26]], "relaxed_in": "r²SCAN+rVV10", "starting_structure": "a calculated one from the Alexandria database"}, "ground_state": {"method": "r²SCAN+rVV10", "program": "dft", "energy_above_hull_meV_per_atom": 25, "magnetic_order": "none"}, "notes_on_the_results": {"notes": ["Every transition is moved up by 0.56 eV, which without the coupling would make the least direct gap 4.55 eV, as in HSE06. The coupling narrows r²SCAN's least direct gap by 0.64 eV, to 3.35 eV, which the shift makes 3.91 eV. It narrows r²SCAN's band gap by 0.60 eV, and the same change turns the 4.50 eV in HSE06 into 3.90 eV.", "The polarisations' onsets lie close together: their spread, from where one reaches 1 per μm to where all do, is 0.03 eV.", "Up to 11 eV, the mean ε₂, smoothed by 0.1 eV, has peaks of 3.6 at 5.3 eV, 3.9 at 6.6 eV, 3.9 at 7.1 eV and 3.5 at 9.7 eV.", "Without the coupling, by the same functional and shift, absorption would reach 1 per μm at 4.55 eV, which is 0.05 eV above its band gap of 4.50 eV; the spread between polarisations would be 0.12 eV; the index at 589 nm would be 1.98; the Abbe number would be 24.6; a film's efficiency would be 0.0%."]}, "run_times": {"this_property": ["r²SCAN single point, 2 runs (9 atoms): 8 s (4×4×4 k-mesh) and 11 s (192 k-points) on 4 vCPUs (Intel Xeon).", "r²SCAN single point with band energies, 4 runs (9 atoms, 4×4×4 k-mesh): from 9 s (bands at 22 k-points) to 15 s (bands at 50 k-points) on 4 vCPUs (Intel Xeon), summing to 50 s.", "HSE06 single point with band energies (9 atoms, 3×3×3 k-mesh, bands at 6 k-points): 8 s on 16 vCPUs (AMD EPYC).", "r²SCAN+SOC single point with band energies (9 atoms, 4×4×4 k-mesh, with a search for the band edges over many further k-points): 9 s on 16 vCPUs (Intel Xeon).", "r²SCAN+SOC single point with independent-particle optics (9 atoms, 96 k-points, 6,144-point k-mesh for the optics, 184 bands): 12 min on 16 vCPUs (Intel Xeon).", "r²SCAN single point with independent-particle optics (9 atoms, 96 k-points, 6,144-point k-mesh for the optics, 92 bands): 2.0 min on 16 vCPUs (Intel Xeon).", "r²SCAN single point with independent-particle optics (9 atoms, 81 k-points, 92 bands, k·p interpolation between the k-points): 32 s on 4 vCPUs (Intel Xeon).", "Together these used 4.0 vCPU-hours."]}}